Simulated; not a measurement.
{"series": "A metal's adatom takes a ligand from the terrace and desorbs (the metal and its face: Mo on Mo(110); the element that it takes: Cl; the atoms of that element that it already has: 0; the atoms of that element on the cell's terrace: 1)", "what_changes": "its other ligands, which are O atoms", "about": "These values are gathered from the members' own records, and the series may have further members that aren't given here. A pair of members is compared in the methods that have both. The methods disagree on it if two put it in opposite orders, each by more than any stated margin, and it's otherwise too close to tell if one is within that margin. Signs are counted likewise. A percentage is null where the mean size is within the margin. Agreement between methods doesn't show that they're right.", "quantities": [{"quantity": "the reaction energy of the ligand's uptake, to the lowest adsorbed product found, in eV", "methods_and_checks": ["Plane-wave PAW DFT on slabs in the DFT code, with no zero-point terms. A learned potential proposed the structures, r²SCAN+rVV10 converged them, and any other method is a single point on those. This sort of step hasn't been checked against measurements. In a related check of 14 measured bonds of H, O, Cl and I atoms to metals, r²SCAN+rVV10 overbound by a mean 12% (28% in the four with a halogen), where RPBE erred by 5%. RPBE has no dispersion term, so can put a state that dispersion binds, as it does a large adsorbed molecule, far too high. The methods' agreement is therefore also counted without it."], "members": [{"member": "0", "note": "Its own record lists a doubt.", "r²SCAN+rVV10": 0.35, "rev-vdW-DF2": 0.33, "RPBE": 0.21}, {"member": "2", "note": "Its own record lists a doubt. One of its adsorbed product's ligands still sits in a hollow of the terrace.", "r²SCAN+rVV10": 0.53, "rev-vdW-DF2": 0.54, "RPBE": 0.41}], "agreement": {"margin": 0.03, "all methods but RPBE": {"on_each_member's_sign": {"agree": 2, "disagree": 0}, "on_each_pair's_order": {"agree": 1, "disagree": 0}}, "all methods": {"on_each_member's_sign": {"agree": 2, "disagree": 0}, "on_each_pair's_order": {"agree": 1, "disagree": 0}}, "rev-vdW-DF2 against r²SCAN+rVV10": {"on_each_member's_sign": {"agree": 2, "disagree": 0}, "on_each_pair's_order": {"agree": 1, "disagree": 0}, "mean_difference": -0.005, "mean_absolute_difference_as_percent_of_the_mean_size": 3.4, "mean_absolute_difference_in_changes_between_members_as_percent_of_their_mean_size": 16.7}, "RPBE against r²SCAN+rVV10": {"on_each_member's_sign": {"agree": 2, "disagree": 0}, "on_each_pair's_order": {"agree": 1, "disagree": 0}, "mean_difference": -0.13, "mean_absolute_difference_as_percent_of_the_mean_size": 29.5, "mean_absolute_difference_in_changes_between_members_as_percent_of_their_mean_size": 11.1}}}, {"quantity": "the desorption energy of the lowest adsorbed product found, in eV", "methods_and_checks": ["Plane-wave PAW DFT on slabs in the DFT code, with no zero-point terms. A learned potential proposed the structures, r²SCAN+rVV10 converged them, and any other method is a single point on those. This sort of step hasn't been checked against measurements. In a related check of 14 measured bonds of H, O, Cl and I atoms to metals, r²SCAN+rVV10 overbound by a mean 12% (28% in the four with a halogen), where RPBE erred by 5%. RPBE has no dispersion term, so can put a state that dispersion binds, as it does a large adsorbed molecule, far too high. The methods' agreement is therefore also counted without it."], "members": [{"member": "0", "note": "Its own record lists a doubt.", "r²SCAN+rVV10": 5.2, "rev-vdW-DF2": 5.78, "RPBE": 4.53}, {"member": "2", "note": "Its own record lists a doubt. One of its adsorbed product's ligands still sits in a hollow of the terrace.", "r²SCAN+rVV10": 5.95, "rev-vdW-DF2": 5.51, "RPBE": 3.75}], "agreement": {"margin": 0.03, "all methods but RPBE": {"on_each_member's_sign": {"agree": 2, "disagree": 0}, "on_each_pair's_order": {"agree": 0, "disagree": 1}}, "all methods": {"on_each_member's_sign": {"agree": 2, "disagree": 0}, "on_each_pair's_order": {"agree": 0, "disagree": 1}}, "rev-vdW-DF2 against r²SCAN+rVV10": {"on_each_member's_sign": {"agree": 2, "disagree": 0}, "on_each_pair's_order": {"agree": 0, "disagree": 1}, "mean_difference": 0.07, "mean_absolute_difference_as_percent_of_the_mean_size": 9.1, "mean_absolute_difference_in_changes_between_members_as_percent_of_their_mean_size": 136.0}, "RPBE against r²SCAN+rVV10": {"on_each_member's_sign": {"agree": 2, "disagree": 0}, "on_each_pair's_order": {"agree": 0, "disagree": 1}, "mean_difference": -1.44, "mean_absolute_difference_as_percent_of_the_mean_size": 25.7, "mean_absolute_difference_in_changes_between_members_as_percent_of_their_mean_size": 204.0}}}, {"quantity": "the reaction energy, to the product in the gas, in eV", "methods_and_checks": ["Plane-wave PAW DFT on slabs in the DFT code, with no zero-point terms. A learned potential proposed the structures, r²SCAN+rVV10 converged them, and any other method is a single point on those. This sort of step hasn't been checked against measurements. In a related check of 14 measured bonds of H, O, Cl and I atoms to metals, r²SCAN+rVV10 overbound by a mean 12% (28% in the four with a halogen), where RPBE erred by 5%. RPBE has no dispersion term, so can put a state that dispersion binds, as it does a large adsorbed molecule, far too high. The methods' agreement is therefore also counted without it."], "members": [{"member": "0", "note": "Its own record lists a doubt.", "r²SCAN+rVV10": 5.54, "rev-vdW-DF2": 6.1, "RPBE": 4.73}, {"member": "2", "note": "Its own record lists a doubt. One of its adsorbed product's ligands still sits in a hollow of the terrace.", "r²SCAN+rVV10": 6.48, "rev-vdW-DF2": 6.05, "RPBE": 4.17}], "agreement": {"margin": 0.03, "all methods but RPBE": {"on_each_member's_sign": {"agree": 2, "disagree": 0}, "on_each_pair's_order": {"agree": 0, "disagree": 1}}, "all methods": {"on_each_member's_sign": {"agree": 2, "disagree": 0}, "on_each_pair's_order": {"agree": 0, "disagree": 1}}, "rev-vdW-DF2 against r²SCAN+rVV10": {"on_each_member's_sign": {"agree": 2, "disagree": 0}, "on_each_pair's_order": {"agree": 0, "disagree": 1}, "mean_difference": 0.065, "mean_absolute_difference_as_percent_of_the_mean_size": 8.2, "mean_absolute_difference_in_changes_between_members_as_percent_of_their_mean_size": 105.3}, "RPBE against r²SCAN+rVV10": {"on_each_member's_sign": {"agree": 2, "disagree": 0}, "on_each_pair's_order": {"agree": 0, "disagree": 1}, "mean_difference": -1.56, "mean_absolute_difference_as_percent_of_the_mean_size": 26.0, "mean_absolute_difference_in_changes_between_members_as_percent_of_their_mean_size": 159.6}}}]}